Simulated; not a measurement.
{"formula": "Ag13Al3", "space_group": "Amm2", "property": "electric field gradients and quadrupole couplings", "method": {"name": "r²SCAN", "program": "dft", "known_error": "In our tests on 74 crystals, 83 quadrupole couplings of various elements lay typically 10% from the measured ones, and within 25% four times in five, though small ones can be far off."}, "notes": ["The gradients are for atoms at rest. Vzz is the tensor's principal value of largest size. A coupling is the size of eQVzz/h, for the isotope's tabulated quadrupole moment Q (Stone, IAEA, INDC(NDS)-0833, 2021). A site's number counts its element's sites in the structure's order."], "caution": "Some of these results are doubtful; see the notes after them.", "structure": {"cell": {"a": 8.147, "b": 8.075, "c": 8.196}, "sites": [["Ag", "2a", 0, 0, 0], ["Ag", "2a", 0, 0, 0.4935], ["Ag", "2b", 0.5, 0, 0.4934], ["Ag", "4c", 0.2543, 0, 0.7453], ["Ag", "4d", 0, 0.2476, 0.2462], ["Ag", "4e", 0.5, 0.2376, 0.2422], ["Ag", "8f", 0.2536, 0.2447, 0.996], ["Al", "2b", 0.5, 0, 0.9875], ["Al", "4c", 0.2463, 0, 0.2493]], "relaxed_in": "r²SCAN", "starting_structure": "a calculated one from the Alexandria database"}, "values": {"sites": {"Ag1": {"Vzz_1e21_V_per_m2": -1.77, "asymmetry": 0.21}, "Ag2": {"Vzz_1e21_V_per_m2": -1.59, "asymmetry": 0.24}, "Ag3": {"Vzz_1e21_V_per_m2": null}, "Ag4": {"Vzz_1e21_V_per_m2": null}, "Ag5": {"Vzz_1e21_V_per_m2": -1.88, "asymmetry": 0.27}, "Ag6": {"Vzz_1e21_V_per_m2": 1.61, "asymmetry": 0.53}, "Ag7": {"Vzz_1e21_V_per_m2": -1.21, "asymmetry": 0.89}, "Al1": {"Vzz_1e21_V_per_m2": -0.31, "asymmetry": 0.26, "Vzz_axis": "along b", "isotope": "27Al", "quadrupole_coupling_size_MHz": 1.11, "highest_NQR_line_MHz": 0.329}, "Al2": {"Vzz_1e21_V_per_m2": -0.3, "asymmetry": 0.66, "Vzz_axis": "along b", "isotope": "27Al", "quadrupole_coupling_size_MHz": 1.05, "highest_NQR_line_MHz": 0.294}}}, "ground_state": {"method": "r²SCAN", "program": "dft", "energy_above_hull_meV_per_atom": 35, "magnetic_order": "none"}, "notes_on_the_results": {"notes": ["In 10²¹ V/m², Vzz comes out as −0.89 (asymmetry 0.20) at Ag3 and +0.36 (asymmetry 0.38) at Ag4. That isn't given as a value, since it changes much with the k-points.", "At Al1, a coarser mesh of k-points changes the gradient by 14%.", "At Al2, a coarser mesh of k-points changes the gradient by 17%.", "By Löwdin's projections, Al1's p orbital along the axis of Vzz holds 0.98 electrons, and the two across it 0.86 each on average; Al2's p orbital along the axis of Vzz holds 0.96 electrons, and the two across it 0.88 each on average. These counts move charge from anions to cations, so they compare only between sites with like neighbours, and to about 0.03 electron. In our tests an imbalance of under 0.2 electron followed the gradient poorly.", "At Ag1, Ag2, Ag5, Ag6 and Ag7, a coarser mesh of k-points may change the gradient by up to a quarter, or by 0.04 × 10²¹ V/m² where it is small.", "Where the asymmetry is near 1, Vzz's sign and axis say little."]}, "run_times": {"this_property": ["r²SCAN single point with electric field gradients, 2 runs (16 atoms): 14 s (360 k-points) and 39 s (720 k-points) on 16 vCPUs (AMD EPYC).", "r²SCAN single point (16 atoms, 360 k-points): 36 s on 16 vCPUs (AMD EPYC).", "Together these used 24 vCPU-minutes."]}}